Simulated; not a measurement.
{"formula": "Pd23Pt6Sb", "space_group": "I4/mmm", "property": "relaxed structure and formation energy", "method": {"name": "r²SCAN", "program": "dft", "known_error": "On alloys and other crystals with few anions or none in our tests, it missed measured formation enthalpies by 0.05 eV per atom and volumes by 1.5% on average. Its competing phases and elements may have used any of our builds. Put on one zero, their energies agreed within 0.13 meV per atom in nine of ten, but about one magnetic run in fifty ended in another state."}, "notes": ["A learned potential took the relaxation's first steps, and DFT finished it. No distortion of lower symmetry was looked for, except any that an order of spins or orbitals brings, so the crystal may be unstable against one.", "The values with spin–orbit coupling rest on a further run, with no atom moved and the spins started along c. All the others leave it out.", "The hull is built from a list of measured and predicted phases of these elements, in the same method. Most of those were relaxed by a learned potential and then loosely by DFT, which in a few left the potential's cell as it was.", "In our tests the cohesive energies of 22 transition metals missed by 0.4 eV per atom on average, and a compound carries its elements' errors in proportion.", "The states at the Fermi level are averaged over about 0.1 eV.", "A label such as Pd1 counts that element's sites, in the structure's order.", "The formation energy is relative to fcc Pd (ferromagnetic in r²SCAN, unlike the real metal; the moments lower that metal by about 10 meV per Pd atom), fcc Pt and rhombohedral Sb.", "Our list of phases has no other structure of this formula, so none was compared.", "The magnetic orders were compared without spin–orbit coupling, which is strong on Pt, and can change which is lowest."], "caution": "Some of these results are doubtful; see the notes after them.", "structure": {"cell": {"a": 7.794, "c": 15.573}, "sites": [["Pd", "2a", 0, 0, 0], ["Pd", "4c", 0, 0.5, 0], ["Pd", "8f", 0.25, 0.25, 0.25], ["Pd", "16n", 0, 0.252, 0.1274], ["Pd", "16n", 0, 0.2536, 0.3713], ["Pt", "4e", 0, 0, 0.2487], ["Pt", "8h", 0.25, 0.25, 0], ["Sb", "2b", 0, 0, 0.5]], "relaxed_in": "r²SCAN", "before_relaxation": {"source": "a calculated one from the Alexandria database", "space_group": "I4/mmm", "cell": {"a": 7.859, "c": 15.747}, "sites": [["Pd", "2a", 0, 0, 0], ["Pd", "4c", 0, 0.5, 0], ["Pd", "8f", 0.25, 0.25, 0.25], ["Pd", "16n", 0, 0.2516, 0.1273], ["Pd", "16n", 0, 0.253, 0.3715], ["Pt", "4e", 0, 0, 0.2489], ["Pt", "8h", 0.2499, 0.2499, 0], ["Sb", "2b", 0, 0, 0.5]]}}, "values": {"formation_energy_eV_per_atom": 0.0, "energy_above_hull_meV_per_atom": 85, "cohesive_energy_eV_per_atom": 4.36, "band_gap_eV": 0.0, "states_at_fermi_level_per_eV_per_atom": 1.24, "unenhanced_sommerfeld_coefficient_mJ_per_K2_per_mol_of_atoms": 2.92, "density_g_per_cm3": 13.13, "volume_Å3_per_atom": 15.77, "magnetic_order": "ferromagnetic", "kind_of_order_is_decided_in_this_method": false, "net_moment_μB_per_formula_unit": 8.44, "formation_energy_with_spin_orbit_eV_per_atom": -0.002, "band_gap_with_spin_orbit_eV": 0.0, "states_at_fermi_level_with_spin_orbit_per_eV_per_atom": 1.39, "dimensions_of_bonding": 3, "is_polar": false, "nearest_neighbours_Å": {"Pd–Pd": 2.71, "Pd–Pt": 2.73, "Pt–Sb": 2.76}, "neighbours": {"Pd1 and Pd2": "4 Pt at 2.76 Å and 8 Pd at 2.77 to 2.79 Å [cuboctahedron]", "Pd3": "8 Pd (4 at 2.71 and 4 at 2.73 Å) and 2 Pt at 2.76 Å", "Pd4": "8 Pd at 2.72 to 2.79 Å and 3 Pt (1 at 2.73 and 2 at 2.78 Å)", "Pd5": "7 Pd at 2.71 to 2.80 Å, 3 Pt (1 at 2.75 and 2 at 2.80 Å) and 1 Sb at 2.81 Å", "Pt1": "12 Pd (4 at 2.73, 4 at 2.75 and 4 at 2.76 Å) [cuboctahedron]", "Pt2": "11 Pd (3 at 2.76, 4 at 2.78 and 4 at 2.80 Å) and 1 Sb at 2.76 Å [cuboctahedron]", "Sb": "4 Pt at 2.76 Å and 8 Pd at 2.81 Å [cuboctahedron]"}, "shortest_distances_of_other_pairs_Å": {"Pt–Pt": 3.9}, "lowest_mixture_of_other_formulas": [{"formula": "Pd3Pt", "space_group": "Cmmm", "share_of_atoms": 0.65, "formation_energy_eV_per_atom": -0.026, "structure_is_by_analogy": true}, {"formula": "Pd13Sb2", "space_group": "P-1", "share_of_atoms": 0.25, "formation_energy_eV_per_atom": -0.256, "structure_is_by_analogy": true}, {"formula": "Pd5Pt3", "space_group": "R-3m", "share_of_atoms": 0.1, "formation_energy_eV_per_atom": -0.035, "structure_is_from": "Alexandria"}], "energy_above_that_mixture_meV_per_atom": 85}, "notes_on_the_results": {"notes": ["The magnetic order is undecided, since the lowest states are too close to rank with confidence. DFT often gives a metal weak moments that the real one lacks, so this one's may not be real.", "Spin–orbit coupling's change in the states at the Fermi level is so large that it may come from a sharp peak in the density of states, and is then unreliable.", "Spin–orbit coupling takes its largest spin moment from 0.33 to 0.14 μB."]}, "run_times": {"relaxation_and_ground_state": ["The learned potential PET-MAD, first guess at the structure, which DFT may not use (30 atoms): 17 s on 4 vCPUs (AMD EPYC).", "r²SCAN single point, 2 runs (30 atoms): 29 s (75 k-points, light settings) and 52 s (3×3×3 k-mesh, spin-polarised) on 4 vCPUs (Intel Xeon).", "r²SCAN single point, 41 runs: from 14 s (30 atoms, 128 k-points, spin-polarised, light settings) to 3.1 min (60 atoms, 64 k-points, spin-polarised, light settings) on 16 vCPUs, summing to 33 min.", "r²SCAN relaxation (30 atoms, 75 k-points, spin-polarised, 4 steps): 51 s on 16 vCPUs (Intel Xeon).", "r²SCAN single point with band energies (30 atoms, 200 k-points, bands at 61 k-points, spin-polarised): 86 s on 16 vCPUs (Intel Xeon).", "r²SCAN single point with density of states (30 atoms, 75 k-points, 600-point k-mesh for the density of states, spin-polarised): 94 s on 16 vCPUs (Intel Xeon).", "r²SCAN+SOC single point with density of states (30 atoms, 75 k-points, 600-point k-mesh for the density of states): 5.9 min on 16 vCPUs (Intel Xeon).", "Together these used 11 vCPU-hours."]}}